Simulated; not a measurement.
{"title": "On β-ZrF₄(100), one Zr atom takes 3 Cl in exchange for the surface's halide", "sort": "ligand exchange", "process": "A model of a step in thermal atomic layer etching. Materials and reagents are varied systematically, so this pair needn't be a known or workable etch.", "surface": "β-ZrF₄(100). The reacting atom is one of the top Zr atoms, chosen for its low coordination. It starts with 6 F as neighbours, of which 1 F is terminal.", "notation": "Each energy is that of its equation's right side less the left, so it's negative where energy is released. What isn't in square brackets is a gas.", "series": [{"series": "On fluorides and fluorinated surfaces, a metal atom takes 3 Cl in exchange for the surface's halide", "what_changes": "the surface", "here": "β-ZrF₄(100)"}, {"series": "On surfaces of ZrF₄, a metal atom takes 3 Cl in exchange for the surface's halide", "what_changes": "the face or the site", "here": "β-ZrF₄(100)"}, {"series": "On β-ZrF₄(100), one Zr atom takes 3 of an anionic ligand in exchange for the surface's halide", "what_changes": "the ligand", "here": "Cl"}, {"series": "On β-ZrF₄(100), one Zr atom takes one Cl after another", "what_changes": "their number", "here": 3}], "method": {"slab": "The slab was cut from the crystal, at r²SCAN+rVV10's lattice, as a stoichiometric and nonpolar one whose ending the learned potential PET-MAD chose. Both its sides were relaxed in r²SCAN+rVV10 before its lowest atoms were held. For this record DFT relaxed all but the 54 held atoms of the slab's 160 (Zr₃₂F₁₂₈), in a periodic cell of 12.59 by 12.59 Å at 75° (1.54 nm²) that is 32.5 Å high.", "dft": "Plane-wave PAW DFT in our DFT code, with a cutoff of 570 eV (around which the plane waves fade out), the Γ point alone, Gaussian smearing of 0.02 eV and a dipole correction. Each gas is one molecule in a box, at the same cutoff. Structures were converged on r²SCAN+rVV10's own forces, to 0.03 eV/Å unless a doubt says otherwise, by our optimiser, in which a learned potential only chooses the next point. Each energy is then a single point with a search for lower electronic states, magnetic ones included. The values in HSE06-D3(BJ), rev-vdW-DF2, RPBE and ωB97M-V are such single points on r²SCAN+rVV10's structures, and not those methods' own minima or saddles. RPBE has no dispersion term, so can put a state that dispersion binds, as it does a large adsorbed molecule, far too high.", "search": "Each changed surface was searched with the potential PET-MAD-S 1.6, learned from r²SCAN without spin, with D3(BJ) added, in 432 to 480 relaxations from random starts, short hot dynamics, ligands placed anew and hops of anions. Only forms in which every ligand is whole and bonded to the reacting atom, and no other metal atom has moved by over 1.6 Å, were counted. Those counts include a deeper search, from new starts and with more moves of anions, for the surface with 2 Cl on its Zr atom and 2 F fewer, the surface with 3 Cl on its Zr atom and 3 F fewer and the surface without its Zr atom and 4 F. The vacancy was also searched without the limit on moves, which gained 0.1 eV at most. Molecules' shapes and spins were searched with the learned potential OrbMol-v2. DFT relaxed the lowest one or few of each, and its own lowest is given. A lower form may exist.", "crystal": "The bulk crystal is ZrF₄ in the space group C2/c, relaxed in r²SCAN+rVV10, with a 3×3×4 mesh of k-points."}, "known_errors": ["This sort missed our check against the temperatures at which chlorosilanes and TiCl₄ begin to etch fluoride powders, which tests only an order. Over 17 cases, the energy of an atom's whole removal from one flat face in r²SCAN+rVV10 put 28 of 38 like pairs (74%) in the measured order, where the mark was 75% and chance gives 50%. Those cases rest on seven slabs, and no other ligand or sort of surface was tested.", "A search with twice the effort and another seed led DFT to a form of one of the changed surfaces over 0.1 eV lower in 11 of 46 repeated cases (by up to 1.33 eV). Those repeats were made without any deeper search. On halides, slabs with 1.5 to 2.1 times the atoms changed 12 cases' energies by 0.076 eV on average (2.1% of their mean size), and by at most 0.22. VASP, on the same structures and where it found the same total moments, changed 26 cases' energies by 0.035 eV on average (1.3% of their mean size), and by at most 0.18. A finer k-mesh changed 24 cases' energies by 0.007 eV on average (0.2% of their mean size), and by at most 0.08.", "With two or more ligands on the atom, one search alone can miss a far lower form. ", "Molecules and crystals passed our check of the changes between like cases, against measured or tabulated enthalpies, which include the vibrations that these energies lack. r²SCAN+rVV10's mean errors, with their shares of the enthalpies' mean size, were 0.17 eV (5%) for 19 sublimations of halides, 0.10 eV (9%) for 13 gaseous dimers and adducts, 0.31 eV (33%) for 9 gas reactions that each exchange two to four F for Cl (half of it from InF₃ alone) and 0.33 eV (35%) for 4 reactions that form gaseous acetylacetonates. In the first two groups its values mostly lie above the enthalpies. On r²SCAN+rVV10's structures the four shares were 4, 8, 50 and 52% in HSE06-D3(BJ); 11, 10, 39 and 46% in rev-vdW-DF2; 43, 42, 41 and 53% in RPBE; 4, 5, 35 and 24% in ωB97M-V.", "Energies are electronic ones, extrapolated to no smearing, with no zero-point, thermal or entropy terms and no spin–orbit coupling. They hold for this slab and coverage, and the slab's size wasn't varied for this case.", "These are differences between minima. No barrier was calculated, nor any decomposition of the ligands, and each gas is the one written molecule, though some would condense or form larger ones."], "values": [{"quantity": "energy to take up the last ligand from its acid", "definition": "[the surface with 2 Cl on its Zr atom and 2 F fewer] + HCl → [the surface with 3 Cl on its Zr atom and 3 F fewer] + HF", "eV": {"r²SCAN+rVV10": 0.6, "HSE06-D3(BJ)": 0.48, "rev-vdW-DF2": 0.59, "RPBE": 0.79, "ωB97M-V": 0.59}, "agreement": "The 4 methods with dispersion agree on the sign, and span 0.12 eV, or 20% of r²SCAN+rVV10's value. RPBE, without dispersion, has the same sign as r²SCAN+rVV10."}, {"quantity": "energy for the atom to leave with its ligands", "definition": "[the surface with 3 Cl on its Zr atom and 3 F fewer] → [the surface without its Zr atom and 4 F] + ZrFCl₃", "eV": {"r²SCAN+rVV10": 2.85, "HSE06-D3(BJ)": 2.62, "rev-vdW-DF2": 2.0, "RPBE": -0.41, "ωB97M-V": 2.97}, "agreement": "The 4 methods with dispersion agree on the sign, and span 0.97 eV, or 34% of r²SCAN+rVV10's value. RPBE, without dispersion, has the opposite sign to r²SCAN+rVV10."}, {"quantity": "energy for the atom to leave as its plain halide", "definition": "[the starting surface] → [the surface without its Zr atom and 4 F] + ZrF₄", "eV": {"r²SCAN+rVV10": 3.45, "HSE06-D3(BJ)": 3.1, "rev-vdW-DF2": 2.56, "RPBE": 0.65, "ωB97M-V": 3.49}, "agreement": "The 4 methods with dispersion agree on the sign, and span 0.93 eV, or 27% of r²SCAN+rVV10's value. RPBE, without dispersion, has the same sign as r²SCAN+rVV10."}, {"quantity": "energy of the whole removal from this site", "definition": "[the starting surface] + 3 HCl → [the surface without its Zr atom and 4 F] + ZrFCl₃ + 3 HF", "eV": {"r²SCAN+rVV10": 4.04, "HSE06-D3(BJ)": 3.53, "rev-vdW-DF2": 3.24, "RPBE": 1.37, "ωB97M-V": 4.15}, "agreement": "The 4 methods with dispersion agree on the sign, and span 0.91 eV, or 23% of r²SCAN+rVV10's value. RPBE, without dispersion, has the same sign as r²SCAN+rVV10."}, {"quantity": "energy of the whole removal from the bulk crystal", "definition": "[one Zr atom's share of the bulk crystal] + 3 HCl → ZrFCl₃ + 3 HF", "eV": {"r²SCAN+rVV10": 3.18, "HSE06-D3(BJ)": 2.72, "rev-vdW-DF2": 2.57, "RPBE": 1.1, "ωB97M-V": 3.28}, "agreement": "The 4 methods with dispersion agree on the sign, and span 0.71 eV, or 22% of r²SCAN+rVV10's value. RPBE, without dispersion, has the same sign as r²SCAN+rVV10."}, {"quantity": "energy to take up the last ligand from another reagent", "definition": "[the surface with 2 Cl on its Zr atom and 2 F fewer] + SiCl₄ → [the surface with 3 Cl on its Zr atom and 3 F fewer] + SiFCl₃", "eV": {"r²SCAN+rVV10": 0.05, "HSE06-D3(BJ)": 0.05, "rev-vdW-DF2": 0.11, "RPBE": 0.33, "ωB97M-V": 0.07}, "agreement": "The 4 methods with dispersion agree on the sign, and span 0.06 eV. RPBE, without dispersion, has the same sign as r²SCAN+rVV10."}, {"quantity": "energy of the whole removal from this site by that reagent", "definition": "[the starting surface] + 3 SiCl₄ → [the surface without its Zr atom and 4 F] + ZrFCl₃ + 3 SiFCl₃", "eV": {"r²SCAN+rVV10": 2.41, "HSE06-D3(BJ)": 2.23, "rev-vdW-DF2": 1.8, "RPBE": -0.01, "ωB97M-V": 2.58}, "agreement": "The 4 methods with dispersion agree on the sign, and span 0.78 eV, or 32% of r²SCAN+rVV10's value."}], "notes": ["In the search for the surface with 3 Cl on its Zr atom and 3 F fewer, the learned potential met a form 0.12 eV below its own lowest, in which a ligand was no longer bonded to the reacting atom, and which DFT didn't calculate. That form was passed over, so the state may be metastable."], "states": {"about": "All of these are r²SCAN+rVV10's, unless a key names another method. An atom's number is its place in the cell, and a bonded neighbour is any atom within about 1.3 times the sum of the covalent radii. A slab's gap and edges are those of the whole thin slab at its k-points, surface states and underside included, so they aren't the material's own. Where a molecule has no bound empty level, its LUMO is a state of its box. The dipole is the whole cell's, and is positive where its positive end is on top. Numbers differ from state to state. Positions are those of the reacting atom, its ligands and their bonded neighbours, or of the atoms around a vacancy, with the vacuum along +z.", "each": [{"state": "the starting surface", "formula": "Zr₃₂F₁₂₈", "bonded_neighbours_Å": {"Zr25": "F143 1.87, F133 2.02, F110 2.03, F119 2.04, F124 2.05, F116 2.12"}, "bonds_that_tie_it_to_the_surface_Å": {"Zr25": [2.02, 2.03, 2.04, 2.05, 2.12]}, "bader_charges_e": {"Zr25": 2.88}, "gap_eV": {"r²SCAN+rVV10": 5.56, "HSE06-D3(BJ)": 7.06}, "band_edges_from_the_vacuum_eV": {"r²SCAN+rVV10": {"highest_filled": -10.82, "lowest_empty": -5.26}, "HSE06-D3(BJ)": {"highest_filled": -11.98, "lowest_empty": -4.92}}, "dipole_e_Å": 0.01, "positions_Å": "Zr25 15.18 11.83 17.91; F110 17.09 11.22 18.23; F116 15.98 12.85 16.23; F119 13.26 11.81 17.20; F124 15.23 10.32 16.52; F133 14.82 13.74 18.44; F143 14.66 11.03 19.52"}, {"state": "the surface with 2 Cl on its Zr atom and 2 F fewer", "formula": "Zr₃₂Cl₂F₁₂₆", "other_starts_relaxed_by_dft_lie_higher_by_eV": [0.14, 0.14, 0.14, 0.15], "bonded_neighbours_Å": {"Zr25": "F119 2.12, F124 2.13, F116 2.16, F133 2.21, F110 2.23, Cl159 2.33, Cl160 2.40"}, "bonds_that_tie_it_to_the_surface_Å": {"Zr25": [2.12, 2.13, 2.16, 2.21, 2.23]}, "ligands'_bonds_to_metal_atoms_Å": ["Cl: Cl159–Zr25 2.33", "Cl: Cl160–Zr25 2.40"], "rise_from_its_starting_place_Å": 0.06, "bader_charges_e": {"Zr25": 2.71, "Cl159": -0.56, "Cl160": -0.61, "sum over the ligands": -1.17}, "gap_eV": {"r²SCAN+rVV10": 3.56, "HSE06-D3(BJ)": 4.55}, "dipole_e_Å": 0.0}, {"state": "the surface with 3 Cl on its Zr atom and 3 F fewer", "formula": "Zr₃₂Cl₃F₁₂₅", "other_starts_relaxed_by_dft_lie_higher_by_eV": [0.2, 0.28, 0.34, 0.54], "bonded_neighbours_Å": {"Zr25": "F118 2.10, F123 2.10, F115 2.18, F132 2.20, Cl159 2.34, Cl158 2.39, Cl160 2.78"}, "bonds_that_tie_it_to_the_surface_Å": {"Zr25": [2.1, 2.1, 2.18, 2.2]}, "ligands'_bonds_to_metal_atoms_Å": ["Cl: Cl158–Zr25 2.39", "Cl: Cl159–Zr25 2.34", "Cl: Cl160–Zr24 2.46, Cl160–Zr25 2.78"], "rise_from_its_starting_place_Å": 0.09, "bader_charges_e": {"Zr25": 2.66, "Cl158": -0.6, "Cl159": -0.56, "Cl160": -0.65, "sum over the ligands": -1.81}, "gap_eV": {"r²SCAN+rVV10": 3.62, "HSE06-D3(BJ)": 4.63}, "band_edges_from_the_vacuum_eV": {"r²SCAN+rVV10": {"highest_filled": -8.85, "lowest_empty": -5.24}, "HSE06-D3(BJ)": {"highest_filled": -9.52, "lowest_empty": -4.88}}, "dipole_e_Å": 0.03, "positions_Å": "Zr24 13.94 15.88 17.92; Zr25 15.19 11.78 18.00; F115 15.87 12.85 16.23; F118 13.32 11.68 17.04; F123 15.35 10.36 16.46; F132 16.94 10.51 18.39; Cl158 16.67 13.33 19.06; Cl159 14.29 10.42 19.68; Cl160 13.42 13.71 18.95"}, {"state": "HCl", "formula": "HCl", "bonded_neighbours_Å": {"H1": "Cl2 1.28"}, "bader_charges_e": {"H1": 0.29, "Cl2": -0.29}}, {"state": "HF", "formula": "HF", "bonded_neighbours_Å": {"H1": "F2 0.92"}, "bader_charges_e": {"H1": 0.72, "F2": -0.72}}, {"state": "the surface without its Zr atom and 4 F", "formula": "Zr₃₁F₁₂₄", "other_starts_relaxed_by_dft_lie_higher_by_eV": [0.0, 0.06, 0.11, 0.2], "bonded_neighbours_Å": {"F121": "Zr27 1.91", "F129": "Zr24 1.89", "F109": "Zr21 1.89", "Zr24": "F139 1.89, F129 1.89, F114 2.02, F115 2.12, F140 2.15, F120 2.17", "Zr21": "F109 1.89, F137 1.89, F138 2.05, F110 2.08, F112 2.13, F124 2.15", "Zr23": "F144 1.86, F111 2.04, F113 2.07, F116 2.07, F132 2.08, F123 2.09", "Zr26": "F89 2.03, F69 2.04, F120 2.05, F91 2.05, F67 2.09, F131 2.10, F128 2.11", "F116": "Zr23 2.07, Zr7 2.21"}, "gap_eV": {"r²SCAN+rVV10": 5.34, "HSE06-D3(BJ)": 6.87}, "dipole_e_Å": -0.05, "positions_Å": "Zr21 18.72 9.60 18.00; Zr23 11.12 11.19 16.97; Zr24 13.94 15.61 17.89; Zr26 16.74 14.57 15.05; F109 17.22 10.01 19.06; F116 12.07 10.85 15.17; F121 15.20 10.43 16.27; F129 13.27 13.93 18.42"}, {"state": "ZrFCl₃", "formula": "ZrCl₃F", "bonded_neighbours_Å": {"Zr1": "F2 1.88, Cl5 2.33, Cl3 2.33, Cl4 2.33"}, "bader_charges_e": {"Zr1": 2.46, "F2": -0.66, "Cl3": -0.6, "Cl4": -0.6, "Cl5": -0.6}, "homo_lumo_gap_eV": {"r²SCAN+rVV10": 5.49, "HSE06-D3(BJ)": 6.4}, "positions_Å": "Zr1 7.87 7.92 8.00; F2 7.62 6.32 8.95; Cl3 7.92 9.69 9.50; Cl4 6.10 8.19 6.51; Cl5 9.88 7.79 6.83"}, {"state": "ZrF₄", "formula": "ZrF₄", "bonded_neighbours_Å": {"Zr1": "F5 1.90, F3 1.90, F2 1.90, F4 1.90"}, "bader_charges_e": {"Zr1": 2.75, "F5": -0.69}}, {"state": "SiCl₄", "formula": "SiCl₄", "bonded_neighbours_Å": {"Si1": "Cl3 2.02, Cl2 2.02, Cl5 2.02, Cl4 2.02"}, "bader_charges_e": {"Si1": 3.03, "Cl5": -0.76}}, {"state": "SiFCl₃", "formula": "SiCl₃F", "bonded_neighbours_Å": {"Si1": "F2 1.57, Cl3 2.01, Cl4 2.01, Cl5 2.01"}, "bader_charges_e": {"Si1": 3.14, "F2": -0.86, "Cl5": -0.76}}]}, "run_times": ["r²SCAN+rVV10 relaxation in our DFT code, with the learned potential PET-MAD choosing the steps, 21 runs (155 to 160 atoms): 52 to 249 s each on 16 vCPUs (AMD EPYC, AMD EPYC 9755, Intel Xeon).", "r²SCAN+rVV10 single point in our DFT code, with a search for lower electronic states, 21 runs (155 to 160 atoms): 105 to 149 s each on 16 vCPUs (AMD EPYC).", "search for low forms with the learned potential PET-MAD and D3(BJ), 7 runs (155 to 160 atoms): 1,837 to 5,049 s each on 16 vCPUs (AMD EPYC, Intel Xeon).", "search for low forms with the learned potential PET-MAD and D3(BJ), 3 runs (155 to 160 atoms): 2,904 to 3,748 s each on 32 vCPUs (AMD EPYC).", "rev-vdW-DF2 single point in our DFT code, with a search for lower electronic states, 5 runs (155 to 160 atoms): 51 to 189 s each on 16 vCPUs (AMD EPYC, Intel Xeon).", "RPBE single point in our DFT code, with a search for lower electronic states, 5 runs (155 to 160 atoms): 42 to 81 s each on 16 vCPUs (AMD EPYC, Intel Xeon 6975P-C).", "HSE06-D3(BJ) single point in our DFT code, with a search for lower electronic states, 2 runs (155 to 160 atoms): 21 to 23 s each on one H200.", "ωB97M-V single point in our DFT code, with a search for lower electronic states (160 atoms): 59 s on one H200.", "HSE06-D3(BJ) single point in our DFT code, with a search for lower electronic states, 2 runs (160 atoms): 834 to 1,696 s each on 16 vCPUs (AMD EPYC, AMD EPYC 9755).", "ωB97M-V single point in our DFT code, with a search for lower electronic states, 2 runs (160 atoms): 2,999 to 3,132 s each on 16 vCPUs (AMD EPYC).", "search for a molecule's low forms with the learned potential OrbMol-v2, 6 runs (2 to 5 atoms): 9 to 22 s each on 8 vCPUs (AMD EPYC, Intel Xeon).", "r²SCAN+rVV10 relaxation of a molecule in our DFT code, with the learned potential OrbMol-v2 choosing the steps, 6 runs (2 to 5 atoms): 12 to 17 s each on 16 vCPUs (AMD EPYC).", "r²SCAN+rVV10 single point of a molecule in our DFT code, with a search for lower electronic states, 6 runs (2 to 5 atoms): 31 to 44 s each on 8 vCPUs (AMD EPYC).", "rev-vdW-DF2 single point of a molecule in our DFT code, with a search for lower electronic states, 6 runs (2 to 5 atoms): 18 to 26 s each on 8 vCPUs (AMD EPYC).", "RPBE single point of a molecule in our DFT code, with a search for lower electronic states, 6 runs (2 to 5 atoms): 9 to 13 s each on 8 vCPUs (AMD EPYC).", "HSE06-D3(BJ) single point of a molecule in our DFT code, with a search for lower electronic states, 4 runs (2 to 5 atoms): 17 to 28 s each on 8 vCPUs (AMD EPYC).", "ωB97M-V single point of a molecule in our DFT code, with a search for lower electronic states, 4 runs (2 to 5 atoms): 60 to 99 s each on 8 vCPUs (AMD EPYC).", "HSE06-D3(BJ) single point in our DFT code, with a search for lower electronic states (155 atoms): 22 s on one H100.", "ωB97M-V single point in our DFT code, with a search for lower electronic states, 2 runs (155 atoms): 62 to 63 s each on one H100.", "HSE06-D3(BJ) single point of a molecule in our DFT code, with a search for lower electronic states (5 atoms): 10 s on one H100.", "ωB97M-V single point of a molecule in our DFT code, with a search for lower electronic states (5 atoms): 19 s on one H100.", "HSE06-D3(BJ) single point of a molecule in our DFT code, with a search for lower electronic states (5 atoms): 12 s on one H200.", "ωB97M-V single point of a molecule in our DFT code, with a search for lower electronic states (5 atoms): 14 s on one H200.", "r²SCAN+rVV10 single point of the bulk crystal in our DFT code, with a search for lower electronic states (30 atoms): 18 s on 16 vCPUs (AMD EPYC).", "rev-vdW-DF2 single point of the bulk crystal in our DFT code, with a search for lower electronic states (30 atoms): 11 s on 16 vCPUs (AMD EPYC).", "RPBE single point of the bulk crystal in our DFT code, with a search for lower electronic states (30 atoms): 10 s on 16 vCPUs (AMD EPYC).", "HSE06-D3(BJ) single point of the bulk crystal in our DFT code, with a search for lower electronic states (30 atoms): 23 s on one H200.", "ωB97M-V single point of the bulk crystal in our DFT code, with a search for lower electronic states (30 atoms): 36 s on one H200."]}